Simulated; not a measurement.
{"formula": "C12H11ClN4O", "space_group": "P-1", "property": "orbital make-up of the electronic states", "method": {"name": "r²SCAN+rVV10, with Löwdin's projections of the states", "program": "our DFT code", "known_error": "In our tests on 61 crystals, our DFT code and VASP agreed within 0.05 eV on a centre and 1 point on a share nine times in ten, but another choice of orbitals often changes a share by 10 to 60% of itself, and typically moves a centre by 0.1 eV, or by 0.3 for an early metal's d and 0.7 for a metal's p."}, "notes": ["Our DFT code projects the states on free atoms' orbitals, made orthogonal by Löwdin's method, and our own script averages over energy, so counts and shares are approximate.", "A shell's centre is the mean energy of the middle 80% of its filled states, over all its element's atoms, and its marks are the means around their 10% and 90% points. Its count includes its share of the bonds, so a formally empty shell has one too.", "What a shell has below the lowest energy that is counted, as in the 2s bands of N, O and F, is left out, so its count can be short.", "Energies are from the valence-band top, and states are counted down to −12 eV. A shell may have gaps between its marks, so its centre is a mean and needn't be a level. Weight in a distant band can pull a mark far out, and the centre too.", "The shares of the highest filled and the lowest empty state are means over any states that are degenerate with them. Those within 0.3 eV can differ, since a flatter band nearby can outweigh that state.", "The rest of the states lies in shells that aren't named, such as most elements' outer s, or in no orbital, as between the atoms.", "The remaining notes are on the crystal's structure and ground state.", "In a crystal of molecules, the gap in r²SCAN+rVV10 was typically 35 to 45% narrower than by G₀W₀ in our tests."], "values": {"filled_shells": {"C 2p": {"electrons_per_atom": 2.6, "centre_eV": -5.25, "lower_mark_eV": -9.6, "upper_mark_eV": -1.3}, "H 1s": {"electrons_per_atom": 0.6, "centre_eV": -5.93, "lower_mark_eV": -9.7, "upper_mark_eV": -2.7}, "O 2p": {"electrons_per_atom": 4.6, "centre_eV": -3.5, "lower_mark_eV": -6.6, "upper_mark_eV": -0.5}, "N 2p": {"electrons_per_atom": 3.6, "centre_eV": -4.51, "lower_mark_eV": -9.4, "upper_mark_eV": -0.7}, "Cl 3p": {"electrons_per_atom": 5.0, "centre_eV": -3.39, "lower_mark_eV": -6.8, "upper_mark_eV": -1.9}}, "shares_within_0.3_eV_of_the_valence_band_top_percent": {"C 2p": 52, "N 2p": 39, "H 1s": 4, "O 2p": 3, "Cl 3p": 1, "the rest": 2}, "shares_within_0.3_eV_of_the_conduction_band_bottom_percent": {"C 2p": 65, "O 2p": 18, "N 2p": 9, "Cl 3p": 3, "the rest": 5}, "shares_of_the_highest_filled_state_percent": {"C 2p": 52, "N 2p": 39, "O 2p": 3, "H 1s": 3, "Cl 3p": 1, "the rest": 2}, "shares_of_the_lowest_empty_state_percent": {"C 2p": 65, "O 2p": 19, "N 2p": 8, "Cl 3p": 2, "H 1s": 1, "the rest": 5}}, "structure": {"cell": {"a": 6.856, "b": 7.725, "c": 10.863, "alpha": 83.12, "beta": 80.72, "gamma": 85.86}, "sites": [["C", "2i", 0.0146, 0.1885, 0.2783], ["C", "2i", 0.0541, 0.2514, 0.3903], ["C", "2i", 0.164, 0.8936, 0.7062], ["C", "2i", 0.1548, 0.5762, 0.2227], ["C", "2i", 0.1692, 0.1821, 0.1693], ["C", "2i", 0.2265, 0.864, 0.4983], ["C", "2i", 0.2249, 0.6987, 0.124], ["C", "2i", 0.2793, 0.3652, 0.5084], ["C", "2i", 0.2873, 0.467, 0.2851], ["C", "2i", 0.4277, 0.7148, 0.0887], ["C", "2i", 0.44, 0.3935, 0.8488], ["C", "2i", 0.4905, 0.4827, 0.249], ["H", "2i", -0.0031, 0.5664, 0.2526], ["H", "2i", 0.1209, 0.7823, 0.0755], ["H", "2i", 0.2093, 0.4837, 0.5455], ["H", "2i", 0.24, 0.2526, 0.5754], ["H", "2i", 0.32, 0.1914, 0.1914], ["H", "2i", 0.2823, 0.3818, 0.8781], ["H", "2i", 0.3143, 0.8471, 0.3126], ["H", "2i", 0.439, 0.3738, 0.493], ["H", "2i", 0.4069, 0.604, 0.7037], ["H", "2i", 0.4738, 0.9559, 0.3867], ["H", "2i", 0.4838, 0.8113, 0.013], ["O", "2i", 0.1466, 0.1621, 0.0631], ["N", "2i", 0.0612, 0.7811, 0.4994], ["N", "2i", 0.2162, 0.3445, 0.389], ["N", "2i", 0.2875, 0.9169, 0.6], ["N", "2i", 0.3459, 0.8948, 0.3892], ["Cl", "2i", 0.2342, 0.9847, 0.8289]], "relaxed_in": "r²SCAN+rVV10", "starting_structure": "a measured one from the Crystallography Open Database"}, "ground_state": {"method": "r²SCAN+rVV10", "program": "our DFT code", "energy_above_hull_meV_per_atom": 256, "magnetic_order": "none"}, "run_times": {"this_property": ["Our DFT code, r²SCAN+rVV10 single point with density of states (58 atoms, 48 k-points, 384-point k-mesh for the density of states): 4.5 min on 16 vCPUs (Intel Xeon)."]}}